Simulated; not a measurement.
{"formula": "Ga4SbAs3", "space_group": "P-43m", "property": "point defect", "of": {"defect": "V on Ga's site"}, "method": {"name": "HSE06 supercell at one k-point, with the atoms relaxed from where r²SCAN+rVV10 left them after a search in PBEsol, and corrected for its size, with r²SCAN+rVV10's changes of energy in a larger supercell of 96 atoms", "program": "VASP 6.6.1, with our DFT code for the band gap and the permittivities, and pydefect 0.10.1 for the correction", "known_error": "Twelve levels of V to Ni in five semiconductors, none an oxide or halide, lay 0.2 eV too near the valence band on average and up to 0.75; those tests had no larger supercell and no relaxation in the hybrid."}, "notes": ["Charges from +2 to −4 were calculated, in a supercell of 48 atoms whose images lie 10.0 Å apart. There, at one mean-value k-point, away from Γ, VASP relaxed 38 defect structures with PBEsol, and then, with r²SCAN+rVV10, the best at each charge that the defect held. A relaxation stops, often at its first step in the second functional, once it is predicted to gain under 4 meV more in the first or 8 meV in the second, and that gain is counted. One that runs out of steps may have up to 50 meV left. The size correction (after Kumagai and Oba) uses a static permittivity of 13.4, from our DFT code's perturbation theory with r²SCAN. That functional gives this crystal a direct gap of only 0.49 eV, so the permittivity is a rough one, from a coarse k-mesh that avoids the points of high symmetry.", "Where V has a partly filled d or f shell, its levels are less sure, since its starting structures and spins are r²SCAN's, and a hybrid too can misplace such a shell.", "Only the nearest neighbours are listed, so longer bonds may be left out.", "The remaining notes are on the crystal's structure and ground state.", "With spin–orbit coupling a gap in r²SCAN+rVV10 is usually too narrow, so it needn't be nearer the real one than the gap without."], "caution": "The crystal's structure or ground state is in some doubt; see the notes after the results.", "values": {"host_band_gap_eV": 0.84, "stable_charges": [0], "transition_levels": []}, "structure": {"cell": {"a": 5.764}, "sites": [["Ga", "4e", 0.2584, 0.2584, 0.2584], ["Sb", "1a", 0, 0, 0], ["As", "3c", 0, 0.5, 0.5]], "relaxed_in": "r²SCAN+rVV10", "starting_structure": "an ordered model of a disordered alloy, made by putting other elements into a structure from the Materials Project or the Crystallography Open Database and relaxing it with the learned potential PET-OMat"}, "ground_state": {"method": "r²SCAN+rVV10", "program": "our DFT code", "energy_above_hull_meV_per_atom": 29, "magnetic_order": "none"}, "notes_on_the_results": {"notes": ["VASP then relaxed the perfect cell and seven of the defect's structures in HSE06, on the same lattice but without dispersion forces. The perfect cell's atoms moved by up to 0.01 Å, which gained 0.00 eV, and the defect's structures were given the same moves beforehand. The valence-band top is the perfect cell's highest level, moved by r²SCAN's step from its k-point to the true top. The gap of 0.84 eV is HSE06's by our DFT code on r²SCAN's structure, plus the 0.01 eV by which relaxing widened it at the cell's k-point. These values leave out spin–orbit coupling, which narrows the ground state's gap by 0.14 eV.", "With r²SCAN+rVV10, VASP also relaxed the states that are stable or nearly so in a larger supercell, of 96 atoms whose images lie 14.1 Å apart, and corrected them likewise. That changed their energies by −0.10 eV at 0 and −0.04 eV at −1. HSE06 wasn't run in that cell, and its energies at those charges are given the same changes.", "The defect is neutral at every Fermi level, with no level found in the gap. No positive state was found to be stable in the gap. No negative state was found to be stable in the gap (though the crossing (0/−1) lies only 0.07 eV inside the conduction band).", "Counting from the valence-band top, the study from r²SCAN+rVV10's energies, in HSE06's gap of 0.83 eV on r²SCAN's structure, has no level in the gap.", "At a charge of 0, with two unpaired electrons and 88% of the atoms' spin on one V, it has 3 As at 2.48 Å and 1 Sb at 2.63 Å, where Ga had 3 As at 2.47 Å and 1 Sb at 2.58 Å.", "In HSE06 some of the charge is in a band at a charge of −3, so that state is left out.", "The defect's own relaxation in HSE06 gained 0.02 eV at +2, 0.00 eV at +1, 0.00 eV at 0, 0.01 eV at −1, 0.01 eV at −2 and 0.03 eV at −4.", "The remaining notes are on the crystal's structure and ground state.", "In r²SCAN+rVV10, a gap as narrow as this crystal's is often half the real one, or less."]}, "run_times": {"this_property": ["Our DFT code, r²SCAN single point, 2 runs (8 atoms): 6 s (54 k-points) and 8 s (256 k-points) on 4 vCPUs (AMD EPYC).", "Our DFT code, r²SCAN single point with band energies, 3 runs (8 atoms): from 4 s (5×5×5 k-mesh, bands at 4 k-points) to 14 s (128 k-points, bands at 48 k-points) on 4 vCPUs (AMD EPYC), summing to 25 s.", "Our DFT code, HSE06 single point with band energies (8 atoms, 5×5×5 k-mesh, bands at 1 k-point): 26 s on 16 vCPUs (AMD EPYC).", "Our DFT code, r²SCAN DFPT permittivity and Born charges with their ground state (8 atoms, 54 k-points): 3.7 min on 4 vCPUs (Intel Xeon Platinum 8259CL).", "Our DFT code, r²SCAN DFPT Γ-point phonons with their ground state (8 atoms, 54 k-points): 6.3 min on 4 vCPUs (AMD EPYC 9R45).", "pydefect, finite-size charge corrections, 44 runs: 1 to 5 s each on 4 vCPUs, summing to 1.8 min.", "Its runs, timed or not, include those on the perfect crystal, and the semilocal search for the defect's structures."]}}